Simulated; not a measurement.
{"fragment": "SiH3Cl", "formula": "SiH3Cl", "covered_by": "Cl*, 11 in the cell, or 9.5 a nm²", "face": "NiSi₂(111)", "about": "Part of a network of reactions for the thermal atomic layer deposition of NiSi2 on itself. The slab was cut from the crystal at rev-vdW-DF2's lattice (a = 5.437 Å), and is 10.9 Å thick, with its lowest 50% of atoms held and Si outermost. In rev-vdW-DF2 it had the lowest surface energy of 18 endings of 9 low-index faces that aren't polar, each in its smallest cell, at chemical potentials midway between those of the film's equilibria with its two neighbouring solids. In rev-vdW-DF2's tests of this slab with Cl, CO and an adatom, a finer k-mesh than the energies' moved an energy of adsorption by up to 0.02 eV (2.5%), a wider cell (where the site was the same) by 0.009 eV (1.1%), and more held layers by 0.01 eV (1.2%), where the percentages are of those energies' mean size.", "method": "Plane-wave PAW DFT in our DFT code. rev-vdW-DF2 made the structures and vibrations, from starts that learned potentials proposed, and r²SCAN+rVV10, optB88-vdW and RPBE are single points on those structures. optB88-vdW is close kin to rev-vdW-DF2, so their agreement shows little. RPBE has no dispersion, so it binds large fragments too weakly, to the slab and to each other. A star marks what is adsorbed. Energies are electronic, with no zero-point energy unless they say so. PET-MAD ran with D3 dispersion. The slab is Ni36Si72, with its lowest 54 atoms held, in a cell of 1.15 nm² by 30 Å, with a dipole correction. Its k-mesh is 2×2 shifted for structures and 3×3 shifted for energies, which are extrapolated from a Gaussian smearing of 0.2 eV. Each energy had a search for lower electronic states. rev-vdW-DF2's also tested for a magnet, and the other methods have spin only where it found one. In a bond or a structure the slab's atoms are marked (s) and the layer's (l), and z is from the slab's highest atom under the layer alone. Atoms count as bonded within 1.22 times the sum of their covalent radii plus 0.1 Å, and hollows of different stacking aren't told apart. Wavenumbers are with the slab held still, so by the reduced mass the stretch of a bond to one of its atoms is too low, by up to about half where that atom is much the lighter. The layer is held still too, so the stretch of a heavy atom's bond to one of its light atoms can be several times too low. The layer's copies are spectators, and whatever the equation names is added to them. Every structure has that same count, which stay whole on the slab but are arranged anew, and its energy is taken against the layer alone, as its own search arranged it, which needn't be the lowest way. What is added can squeeze the spectators into the rest of a small cell, which can cost more than on a wide face at this coverage. Only a metal atom that is added, bare or in a complex, may bond to spectators, and not if one of its ligands is their like. Any other bond to one counts as another species, and so as another step. Whether such a layer would form, or last at a process's temperature, isn't tested here.", "the_layer_alone_in_rev-vdW-DF2": {"copies_by_their_bonds": {"Cl to 1 Si": 9, "Cl to 1 Ni and 1 Si": 2}, "it_rebuilds_the_face": "It moves atoms of the slab by up to about 1.1 Å."}, "known_errors": ["Against 9 binding energies of H, O and small molecules on Ru, Rh and Ir, derived from measurements, the mean absolute error was 0.33 eV (29% of the mean size) in rev-vdW-DF2, 0.49 (43%) in r²SCAN+rVV10, 0.33 (29%) in optB88-vdW and 0.29 (25%) in RPBE. In rev-vdW-DF2, all of them were too strong. RPBE's error is mostly that of NH₃ and two alkanes, which it binds too weakly or not at all. In rev-vdW-DF2, 7 differences between them of over 0.2 eV (0.61 on average) were 25% off, and 100% had the right sign. So rev-vdW-DF2 missed our pass mark (0.2 eV and 25%, with differences under 50% off and 85% right in sign). Trends between faces are barely tested. No measured case had a halogen, a precursor or a large ligand, or was on Mo or a compound.", "That check is of clean faces. Among spectators only two values were checked, water's binding among O on Ru and CO's barrier to burning among O on Rh (with 0.44 of a layer, against the measured 0.5), and the mean absolute error was 0.18 eV (20% of the mean size) in rev-vdW-DF2, 0.33 (37%) in r²SCAN+rVV10, 0.18 (21%) in optB88-vdW and 0.27 (30%) in RPBE. These are too few for a pass.", "A lower arrangement may exist. A fragment that is no step's reactant has seldom had such a start.", "Of 161 random states and tops on covered faces, a search twice as long from another seed found one lower by over 0.1 eV for 29 (18%), by 1.12 eV at most, and only a higher one for 25. It found one for 1 of the 2 that had none.", "In 14 random cases with no spin in the narrower cells, VASP's r²SCAN+rVV10 gave the saddles' heights over their two ends within 0.008 eV of this program's on average (1.0% of their mean size), and 0.04 eV at worst."], "search": "The learned potential PET-MAD relaxed 112 starts, and then 64 changes to the lowest. The starts brought the free molecule down onto the layer or into a hole in it, or took its poses from the clean face, so a lower form may lie behind a barrier. Another learned potential relaxed the lowest again. DFT relaxed 5 of the proposed structures.", "reaction": "SiH3Cl(g) → SiH3Cl*", "its_energy_eV": {"covered": {"rev-vdW-DF2": -0.25, "r²SCAN+rVV10": -0.25, "optB88-vdW": -0.35, "RPBE": 0.12, "range": "0.47 eV, 194% of their mean size (0.10 eV without RPBE)", "signs": "differ, but only by RPBE's"}, "clean": {"rev-vdW-DF2": -0.29, "r²SCAN+rVV10": -0.3, "optB88-vdW": -0.36, "RPBE": 0.15}}, "rise_from_the_clean_face_eV": {"rev-vdW-DF2": 0.04, "r²SCAN+rVV10": 0.05, "optB88-vdW": 0.02, "RPBE": -0.02, "range": "0.07 eV, of values near zero (0.03 eV without RPBE)", "signs": "too near zero to tell"}, "in_rev-vdW-DF2": {"bonded": "it lies clear of the slab", "bonded_on_the_clean_face": "no bond to the slab", "bonds_to_the_slab_Å": "none, and the nearest contact is 4.50 Å", "own_bonds_Å": {"Si1–H2": 1.49, "Si1–H3": 1.49, "Si1–H4": 1.49, "Si1–Cl5": 2.07}, "bader_charge_e": 0.01, "bader_charges_e": {"Si1": 2.69, "H2": -0.64, "H3": -0.65, "H4": -0.64, "Cl5": -0.75}, "work_function_eV": {"the_layer_alone": 5.68, "with_it": 5.64}, "wavenumbers_cm-1": "16 23 41 45 60 85 515 635 638 910 921 923 2180 2196 2200", "to_the_nearest_spectators_Å": ["H2–Cl(l) 3.08", "H4–Cl(l) 3.24", "Cl5–Cl(l) 3.66"], "structure_Å": "Si1 0.00 0.00 4.62; H2 1.31 0.65 4.35; H3 -0.45 0.28 6.01; H4 -1.02 0.45 3.63; Cl5 0.24 -2.05 4.42; Cl(l) 3.19 1.28 2.00; Cl(l) -2.95 1.84 1.43; Cl(l) -1.67 -1.66 1.33"}, "notes_on_the_results": {"doubts": ["SiH3Cl*, with the layer, moves an atom of the slab by about 1.06 Å, so it doesn't simply lie on the face as that was cut."]}, "run_times": ["a search for a fragment's layers with the learned potential PET-MAD (126 atoms): 3,204 s on 16 vCPUs (AMD EPYC).", "anneals by molecular dynamics, and relaxations with a learned potential, and not DFT (119 atoms): 71 s on one shared H100.", "relaxations with a learned potential, and not DFT, 2 runs (119 to 124 atoms): 1 s each on one shared H100.", "rev-vdW-DF2 relaxation of a slab in our DFT code, 9 runs (119 to 124 atoms): 93 to 535 s each on 16 vCPUs (AMD EPYC, Intel Xeon).", "rev-vdW-DF2 single point on a slab in our DFT code, with a search for lower electronic states, 4 runs (119 to 124 atoms): 76 to 462 s each on 16 vCPUs (AMD EPYC, Intel Xeon).", "a search for a fragment's poses with the learned potential PET-MAD (113 atoms): 447 s on 16 vCPUs (AMD EPYC).", "a search for a fragment's poses among spectators with the learned potential PET-MAD (124 atoms): 602 s on 16 vCPUs (Intel Xeon).", "r²SCAN+rVV10 single point on a slab in our DFT code, with a search for lower electronic states, 2 runs (119 to 124 atoms): 206 to 258 s each on 16 vCPUs (AMD EPYC).", "optB88-vdW single point on a slab in our DFT code, with a search for lower electronic states, 2 runs (119 to 124 atoms): 63 to 74 s each on 16 vCPUs (AMD EPYC).", "RPBE single point on a slab in our DFT code, with a search for lower electronic states, 2 runs (119 to 124 atoms): 58 to 82 s each on 16 vCPUs (AMD EPYC, Intel Xeon).", "rev-vdW-DF2 force constants of an adsorbate by finite differences in our DFT code (124 atoms): 1,114 s on 16 vCPUs (Intel Xeon)."]}